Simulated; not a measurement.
{"material": "amorphous Al₅₁Y₂₈Si₂₁ oxide", "nominal_atomic_percent": {"Al": 19.58, "O": 61.61, "Si": 8.06, "Y": 10.75}, "how_its_cells_were_made": "The learned potential PET-MAD-S 1.6 cooled 6 melts of about 99 atoms (starting temperature 3800 to 4300 K) at 83 to 96 K/ps, with its pressure corrected to DFT's, to 45% of their starting temperature, and then to 300 K in a few ps. VASP, in r²SCAN+rVV10 without spin, then relaxed each glass's atoms and volume at 0 K. Springs kept the hot anions from pairing. So fast a quench leaves more disorder than a real glass has, and the composition may really crystallise or unmix.", "cell": "Number 3 of 6. One cell's values scatter about the glass's.", "atoms_in_the_cell": {"Al": 19, "O": 61, "Si": 8, "Y": 11}, "structure": {"method": "A learned potential's quench, last relaxed in r²SCAN+rVV10 by our DFT code.", "cubic_cell_side_angstrom": 10.695, "positions_angstrom": {"Al": [[3.26, 0.21, 6.61], [8.68, 3.81, 9.35], [2.4, 8.39, 9.64], [9.52, 8.71, 0.42], [9.44, 2.75, 4.79], [7.74, 0.03, 4.01], [2.78, 1.94, 1.48], [5.07, 1.13, 10.51], [5.11, 8.65, 8.33], [4.16, 4.06, 10.04], [10.61, 10.07, 8.38], [5.35, 6.27, 6.0], [8.28, 4.91, 6.64], [3.11, 4.74, 7.52], [6.03, 5.06, 1.69], [9.63, 8.51, 3.08], [0.91, 7.2, 0.63], [2.07, 6.16, 5.46], [5.84, 3.12, 7.81]], "O": [[10.36, 4.14, 8.9], [4.8, 5.91, 2.67], [5.06, 2.57, 9.49], [7.37, 9.72, 7.29], [1.38, 2.94, 2.27], [6.54, 0.25, 10.48], [5.86, 7.41, 7.27], [7.48, 6.06, 1.77], [4.42, 1.25, 1.48], [1.97, 10.01, 5.96], [3.7, 5.72, 6.03], [6.53, 1.41, 7.58], [6.33, 0.16, 5.11], [4.84, 4.7, 8.18], [5.32, 5.18, 0.09], [9.77, 6.75, 3.12], [5.34, 3.13, 6.07], [2.5, 1.17, 7.92], [4.57, 8.68, 2.54], [0.38, 1.99, 4.66], [10.31, 9.09, 6.92], [9.4, 3.48, 6.36], [8.51, 2.35, 10.27], [8.46, 6.4, 7.78], [1.44, 5.67, 1.18], [8.49, 9.18, 4.33], [9.53, 6.04, 5.61], [1.43, 5.2, 6.96], [8.38, 8.89, 1.69], [6.04, 8.26, 9.81], [1.9, 1.59, 10.57], [1.29, 7.52, 6.14], [6.46, 3.42, 2.21], [1.48, 9.94, 9.25], [0.21, 8.68, 1.59], [6.91, 5.54, 5.77], [2.03, 0.66, 2.71], [2.57, 4.26, 9.18], [2.92, 7.14, 3.85], [0.4, 9.03, 4.15], [9.45, 9.59, 9.63], [3.31, 3.59, 0.9], [8.04, 5.19, 10.19], [4.8, 10.12, 7.2], [1.05, 5.31, 4.25], [7.44, 3.93, 8.04], [5.51, 7.49, 4.71], [6.89, 0.33, 2.5], [2.77, 3.25, 6.52], [9.4, 4.13, 3.72], [2.49, 8.2, 0.68], [10.11, 1.17, 2.31], [3.86, 10.66, 9.87], [0.97, 7.37, 9.53], [9.7, 6.92, 0.32], [3.81, 3.31, 3.93], [8.19, 1.74, 4.19], [10.22, 1.04, 8.08], [3.53, 8.0, 8.47], [9.67, 4.35, 1.13], [3.84, 1.18, 5.29]], "Si": [[0.73, 1.64, 3.09], [0.78, 8.98, 5.73], [10.1, 5.55, 4.14], [6.27, 0.07, 6.7], [3.89, 2.8, 5.47], [2.45, 0.58, 9.43], [4.53, 7.34, 3.45], [8.77, 5.68, 0.88]], "Y": [[2.72, 4.87, 2.72], [8.09, 0.63, 9.03], [6.43, 6.16, 9.1], [1.0, 3.88, 0.06], [2.24, 9.14, 2.63], [7.82, 7.81, 6.06], [10.67, 6.51, 7.81], [6.3, 9.27, 1.16], [8.47, 2.53, 1.82], [0.65, 2.85, 7.27], [5.55, 1.81, 3.39]]}}, "density": {"method": "The volume that VASP's r²SCAN+rVV10 gave after the learned potential's quench.", "known_error": "It was 4% from the measured density (root mean square) in 45 oxide glasses and dense films.", "g_per_cm3": 3.65}, "thermal_conductivity": {"method": "Calculated by the harmonic theory of Allen and Feldman, in r²SCAN+rVV10 without spin, by our plane-wave PAW DFT code. That relaxed the cell's atoms again at its volume, to 0.003 eV/Å, and found its force constants by perturbation theory, at 500 eV and Γ. They were interpolated to 4×4×4 wavevectors, with the long-ranged forces of the Born charges. A mode's diffusivity sums its couplings to the others by the heat flux, and we gave that sum's delta function a Gaussian's standard deviation of 1.4 meV, which is four spacings of the lower half of the modes. The modes have Bose–Einstein statistics, and the structure is frozen at every temperature. Anharmonicity, the long free paths of sound waves, any electrons' heat and a film's interfaces are left out.", "known_error": "It usually reads low, and it failed its check on films. For about 55 bulk oxide glasses at room temperature, it gave a median 0.8 of the measured value, and 0.65 to 1.1 for eight in ten. About a quarter of those were measured as diffusivities, which we multiplied by our own heat capacities. For 19 oxide and nitride films the median was 0.8 too, but that range was 0.5 to 1.6, and it predicted the changes between one laboratory's films no better than assuming none. In–Zn and In–Ga–Zn oxides read 0.45 to 0.75, and no oxide of Hf or Zr could be checked. Other temperatures are nearly unchecked, and the cold values can be much lower still, as Si₃N₄'s was at 100 K.", "at_300_k_w_per_m_k": 0.937, "along_x_y_and_z_at_300_k_w_per_m_k": [0.973, 0.868, 0.968], "by_temperature_w_per_m_k": {"100 K": 0.445, "150 K": 0.633, "200 K": 0.768, "250 K": 0.866, "300 K": 0.937, "400 K": 1.03, "500 K": 1.08, "600 K": 1.11}}, "dielectric_response": {"method": "Perturbation theory in r²SCAN+rVV10 by our DFT code, on a shifted 2×2×2 mesh, with the ions' part from the harmonic modes at Γ. One soft mode can dominate that part in a cell.", "known_error": "These weren't themselves checked against measurements. In 356 oxide cells both constants were a median 2% above those of a method in VASP, whose static constant erred by about 25% against measured oxides. That one was 1.6 to 1.8 times too high for five of nine films with much La or Zr, and only 0.4 to 0.6 of the four highest measured constants, those of Nb₂O₅, SrTa₂O₆, LaLuO₃ and a bismuth borate.", "electronic_dielectric_constant": 2.99, "static_dielectric_constant": 10.2, "mean_born_charges_e": {"Al": 2.74, "O": -1.93, "Si": 3.15, "Y": 3.65}}, "run_times": ["r²SCAN+rVV10 relaxation, perturbation theory with a field and Allen–Feldman sums in our DFT code (99 atoms): 431 s on 16 vCPUs (AMD EPYC)."]}